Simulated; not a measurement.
{"reaction": "[WO₂(C₃H₃O₄)₂(H₂O)] ⇌ [WO₂(C₃H₃O₄)₂(OH)]⁻ + H⁺", "what": "Loss of a proton from W(VI) with 2 × malonate, at a net charge of 0", "ligand": {"name": "malonate", "as_a_neutral_molecule": "C₃H₄O₄", "SMILES_without_its_movable_protons,_and_with_its_donors_numbered": "[O-:1]C(=[O:2])CC([O-:3])=[O:4]"}, "about": "An equilibrium in water at 25 °C and infinite dilution, of the sort that decides what wet etches, cleans and polishes dissolve and keep in solution. A complex here has one central atom, and is given in its lowest form found, with whatever number of bound waters that has. Ions and ligands are crossed to fill series, so many of these species would really precipitate, polymerise or react further, or form too slowly to be seen, and none of that is considered.", "series": ["Loss of a proton from M(VI) with 2 × malonate, at a net charge of 0", "Loss of a proton from W(VI) with 2 × L, at a net charge of 0", "Loss of a proton from W(VI) with n × malonate, at a net charge of 0", "Loss of a proton from W(VI) with 2 × malonate, at a net charge of q"], "method": {"solvent": "There are two models of the water, both inside a continuum. The fuller one gives each solute 12 explicit outer waters, beyond any that are bound to its centre. The other has no outer waters. The continuum has no hydrogen bonds, and hydrates small or highly charged ions too weakly, so without outer waters a reaction that neutralises charge is often too favourable by many powers of ten.", "structures": "The learned potential OrbMol-v2, with a cheap continuum and corrections from DFT, searched the number of bound waters, the donors, the protons' places, the shape and the conformation. The lowest forms were then relaxed in B3LYP-D4 by PySCF, in C-PCM water with SMD's radii, with def2-SVP on H to F, def2-TZVP on heavier atoms (less the main groups' f functions), and diffuse functions on N, chalcogens and halogens. They were ranked by their free energy in ωB97M-V, the main method, less 8 kJ/mol for each bound water, which is our estimate of its gain from outer waters. The lowest was given outer waters, as were any close second and any likely form with one or two more bound waters, which may last only among outer ones. The lowest of those was then taken, by that method and the potential's vibrations, or by DFT's own where those were in doubt. It's used in every method. The model with no outer waters uses the form from which that cluster was begun, which needn't be its own lowest. Except under its clusters, a species is described below as it is with no outer waters.", "outer_waters": "The learned potential searched about 250 arrangements of the outer waters on that form, and B3LYP-D4 relaxed the whole of the likeliest cluster in which the solute keeps its protons and ligands. Its vibrations are from one-sided differences of DFT's forces, less the potential's estimate of their anharmonic error. A solute X has the chemical potential of X(H₂O)₁₂, less that of (H₂O)₁₂ at a twelfth of the liquid's concentration. One minimum so stands for the liquid's many arrangements. Bound waters may come off as it relaxes, which leaves more than 12 outer ones, and those further ones are subtracted at water's own chemical potential. The solute's conformation isn't searched again among the waters, so it may keep an inner hydrogen bond that they would really open. A free ligand, or an ion with only water's ligands, usually has the mean of two or three independent searches. Any CCSD(T) value with outer waters is ωB97M-V's, plus what CCSD(T) changes in the reaction without them, in which each proton is for this counted as H₃O⁺ less H₂O. There is none if a species has another form among the waters.", "free_energies": "All methods share the terms for nuclear motion: a rigid rotor with B3LYP-D4's unscaled harmonic vibrations, from differences of its forces, with Grimme's free-rotor entropy for modes under about 100 cm⁻¹. Small imaginary wavenumbers, which waters' nearly free turns often give, count as real. The terms include the spin's multiplicity and the symmetry number, which for a complex and its clusters is that of its donors on the nearest ideal polyhedron, halved if it's chiral and its ligand isn't. A linear complex has the whole molecule's, if that is larger. Other forms, conformers and orbital degeneracy aren't counted. Solutes are at 1 mol/L, and water is the pure liquid.", "stand_ins": "So it searched again, with a closed-shell element standing in for the centre, for the outer waters of [WO₂(C₃H₃O₄)₂(H₂O)], and for the forms and outer waters of [WO₂(C₃H₃O₄)₂(OH)]⁻. DFT relaxed both results with the real element, and the second was taken if it was clearly lower or a new form.", "further_searches": "DFT also relaxed a form of [WO₂(C₃H₃O₄)₂(H₂O)] that was taken from a like ion or from a second search, and compared it with outer waters.", "energies": "Final energies are single points by PySCF, in the def2-TZVPD basis with density fitting, in SMD's continuum of water at 25 °C, with SMD18's radii for Br and I and at least 2 Å for each metal. Elements past Kr have def2's scalar-relativistic core potentials, and there is no other relativity, no spin–orbit coupling and no counterpoise correction. The second continuum is C-PCM, with 1.2 times the van der Waals radii (1.32 Å for H, and at least 2.4 Å for metals) and no surface tensions. The values in a vacuum are on the same structures. There most ions with two or more negative charges don't bind their last electrons, which only the basis holds in.", "water": "With outer waters, a water molecule's chemical potential is the step from (H₂O)₁₂ to (H₂O)₁₃, by the means of about 16 searches of each. Without them, it's that of one molecule in the continuum, at 55.34 mol/L.", "protons": "With outer waters, the proton's chemical potential is calculated, as the step from (H₂O)₁₂ to H⁺(H₂O)₁₂. Without them it isn't calculated: its hydration free energy is −1112.5 kJ/mol, which Tissandier and colleagues derived from measurements (as given by Kelly, Cramer and Truhlar, J. Phys. Chem. B 111, 408).", "properties": "Charges, spins and Wiberg's bond orders are of ωB97M-V's orbitals in SMD, in intrinsic atomic orbitals that are built on the free atoms' Hartree–Fock orbitals. The frontier levels are that calculation's too, where the lowest empty one is often a diffuse state, and the dipole is about the centre of mass.", "tests": "Of 464 species that were searched again with twice the starts, 13 came out over 14 kJ/mol lower with outer waters, which is 2.5 powers of ten in a constant, and 13 as much higher. The largest fall was 25 kJ/mol. Of 925 searches of outer waters on ions that had several, 1 ended over 25 kJ/mol above their middle one, or the lower of two. Such a stray is left out, but wouldn't be noticed in a complex with a ligand, which nearly always has only one. In 189 reactions with no outer waters, ωB97M-V/def2-QZVPPD was 2.9 kJ/mol from the main method on average (4.2% of their free energies' mean size). In 189 reactions with no outer waters, ωB97M-V by Psi4 was 0.9 kJ/mol from the main method on average (1.3% of their free energies' mean size).", "runs": "The runs below include those on rival forms, whose warnings needn't apply to the forms that are used."}, "doubts": ["Some of these results are doubtful; see the notes after them."], "results": [{"model": "with 12 outer waters", "equation": "[WO₂(C₃H₃O₄)₂(H₂O)] ⇌ [WO₂(C₃H₃O₄)₂(OH)]⁻ + H⁺", "known_error": "Against 183 pKa values of complexes and oxoacids that were measured, or follow from measured constants, ωB97M-V's values with 12 outer waters were 1.6 powers of ten off on average (26% of their mean size), with a mean error of −0.3. The other methods' average misses were: PBE0-D3(BJ) 2.2, r²SCAN-D4 2.6, CCSD(T) 2.1 (on 81). Between like-charged cases that differ only in the ion or the ligand, the 1548 changes were off by 55% of their measured mean size, and 90% of the 1221 of a power of ten or more had the right sign. Within one oxidation state, the 563 changes were off by 80% of their measured mean size, and 85% of the 362 of a power of ten or more had the right sign. The check of ωB97M-V, whose marks were 2 powers of ten, 50% and 85%, was missed. For the 50 with this case's charges, the mean error was −1.0, with a standard deviation of 2.2. For the 2 with this ion, the mean error was +1.5. Too few have this ligand to give an error for those.", "scatter": "Independent searches of one solute's outer waters scatter by about 6 kJ/mol, which here is a standard deviation of about 1.4 in the value.", "pKa": {"ωB97M-V": 1.3, "PBE0-D3(BJ)": 1.0, "r²SCAN-D4": 0.7}, "agreement": "The 3 methods agree in sign, and span 0.6, or 46% of ωB97M-V's value. They share the structures and the model of the water, whose errors aren't in that spread."}, {"model": "with no outer waters", "equation": "[WO₂(C₃H₃O₄)₂(H₂O)] ⇌ [WO₂(C₃H₃O₄)₂(OH)]⁻ + H⁺", "known_error": "Against 184 pKa values of complexes and oxoacids that were measured, or follow from measured constants, ωB97M-V's values with no outer waters were 3.7 powers of ten off on average (61% of their mean size), with a mean error of −1.6. The other methods' average misses were: PBE0-D3(BJ) 3.7, r²SCAN-D4 3.6, LC-ωPBE-D3(BJ) 3.8, CCSD(T) 4.3 (on 98). Between like-charged cases that differ only in the ion or the ligand, the 1583 changes were off by 91% of their measured mean size, and 87% of the 1256 of a power of ten or more had the right sign. Within one oxidation state, the 564 changes were off by 118% of their measured mean size, and 85% of the 363 of a power of ten or more had the right sign. The check of ωB97M-V, whose marks were 2 powers of ten, 50% and 85%, was missed. For the 51 with this case's charges, the mean error was −1.4, with a standard deviation of 3.9. For the 2 with this ion, the mean error was +1.0. Too few have this ligand to give an error for those.", "pKa": {"ωB97M-V": -6.6, "PBE0-D3(BJ)": -5.3, "r²SCAN-D4": -6.5, "LC-ωPBE-D3(BJ)": -4.9}, "agreement": "The 4 methods agree in sign, and span 1.7, or 26% of ωB97M-V's value. They share the structures and the model of the water, whose errors aren't in that spread.", "in_another_continuum": {"ωB97M-V in C-PCM": -10.5}}], "free_energy's_parts_kJ_per_mol": {"ωB97M-V energy in a vacuum": 1206.5, "ωB97M-V SMD solvation": -77.1, "the protons' cited hydration": -1112.5, "B3LYP-D4 nuclear motion, with spin and symmetry": -54.4, "total with no outer waters": -37.4, "ωB97M-V change to the model with outer waters": 44.8, "total with 12 outer waters": 7.4}, "species": [{"species": "[WO₂(C₃H₃O₄)₂(H₂O)]", "spin": "singlet", "coordination_number": 6, "shape": "distorted octahedral", "opposite_each_other": ["H₂O and O", "O and carboxyl O of C₃H₃O₄", "carboxyl O of C₃H₃O₄ and carboxyl O of C₃H₃O₄"], "bonds_to_the_centre": [{"donor": "carboxyl O of C₃H₃O₄", "B3LYP-D4_lengths_Å": [1.962, 1.986, 2.247], "ωB97M-V_bond_orders": [0.62, 0.59, 0.25]}, {"donor": "O", "B3LYP-D4_lengths_Å": [1.724, 1.727], "ωB97M-V_bond_orders": [1.74, 1.72]}, {"donor": "H₂O", "B3LYP-D4_lengths_Å": [2.317], "ωB97M-V_bond_orders": [0.22]}], "ωB97M-V_charges_e": {"W": 2.05, "C₃H₃O₄, on average": -0.43, "O, on average": -0.66, "H₂O": 0.13}, "the_ligands'_movable_protons_are_on": {"carboxyl O": 2}, "most_positive_proton": {"on": "O", "ωB97M-V_charge_e": 0.437, "B3LYP-D4_bond_length_Å": 0.972}, "ωB97M-V_levels_eV": {"highest filled": -10.92, "lowest empty": 0.206}, "ωB97M-V_dipole_D": 19.04, "ωB97M-V_SMD_solvation_energy_kJ_per_mol": -212.1, "B3LYP-D4_zero_point_energy_kJ_per_mol": 435.8, "symmetry_number": 0.5, "searched": {"relaxations by the learned potential": 308, "constitutions ranked by DFT": 32, "forms that DFT began to relax": 9}, "other_forms": [{"form": "[WO₂(C₃H₃O₄)₂]", "spin": "singlet", "shape": "octahedral", "donors": {"carboxyl O of C₃H₃O₄": 4, "O": 2}, "the_ligands'_movable_protons_are_on": {"carboxyl O": 2}, "free_energy_above_it_with_no_outer_waters_kJ_per_mol": {"ωB97M-V": -10.3, "PBE0-D3(BJ)": -13.2, "r²SCAN-D4": -11.0, "LC-ωPBE-D3(BJ)": -15.7}}, {"form": "[WO(C₃H₂O₄)(C₃H₃O₄)(OH)]", "spin": "singlet", "shape": "octahedral", "donors": {"carboxyl O of C₃H₂O₄": 2, "carboxyl O of C₃H₃O₄": 2, "OH": 1, "O": 1}, "the_ligands'_movable_protons_are_on": {"carboxyl O": 1}, "free_energy_above_it_with_no_outer_waters_kJ_per_mol": {"ωB97M-V": -0.3, "PBE0-D3(BJ)": -6.8, "r²SCAN-D4": -7.5, "LC-ωPBE-D3(BJ)": -7.8}}, {"form": "[WO₂(C₃H₃O₄)(C₃H₄O₄)(OH)]", "spin": "singlet", "shape": "octahedral", "donors": {"carboxyl O of C₃H₄O₄": 1, "carboxyl O of C₃H₃O₄": 2, "O": 2, "OH": 1}, "the_ligands'_movable_protons_are_on": {"carboxyl O": 3}, "free_energy_above_it_with_no_outer_waters_kJ_per_mol": {"ωB97M-V": -10.5, "PBE0-D3(BJ)": -12.9, "r²SCAN-D4": -11.5, "LC-ωPBE-D3(BJ)": -12.9}}], "B3LYP-D4_harmonic_wavenumbers_cm⁻¹": "35 48 72 80 87 97 115 120 131 147 161 181 198 204 216 240 265 278 283 306 332 343 358 402 437 442 507 517 566 583 619 644 654 692 697 752 766 804 806 912 935 948 959 961 972 983 999 1124 1196 1225 1249 1258 1292 1304 1333 1343 1377 1424 1484 1607 1682 1716 1722 1749 3040 3098 3143 3182 3347 3645 3671 3786", "B3LYP-D4_atoms_Å": "W 0.000 0.000 0.000; O -0.849 1.506 0.928; C -1.348 2.695 0.614; O -2.208 2.857 -0.226; C -0.755 3.834 1.435; C 0.724 3.972 1.154; O 1.501 3.333 2.026; O 1.173 4.581 0.197; H -1.255 4.769 1.160; H -0.914 3.609 2.499; O 1.308 1.694 -0.685; C 2.526 1.777 -0.881; O 3.114 2.936 -0.979; C 3.438 0.595 -0.980; C 2.788 -0.761 -1.184; O 1.610 -0.973 -0.638; O 3.376 -1.647 -1.780; H 3.981 0.547 -0.017; H 4.196 0.771 -1.754; O -0.862 0.074 -1.492; O -0.725 -1.318 0.848; O 1.381 0.371 1.824; H 2.441 3.454 1.786; H 2.482 3.665 -0.738; H 2.279 0.001 1.785; H 1.482 1.317 2.046", "forms_compared_with_outer_waters": {"about": "Each is from its own search, and as DFT left it. Their free energies are by ωB97M-V and B3LYP-D4's vibrations, since the learned potential's were in doubt here.", "forms": [{"form": "[WO₂(C₃H₃O₄)₂(H₂O)]", "spin": "singlet", "shape": "octahedral", "donors": {"carboxyl O of C₃H₃O₄": 3, "O": 2, "H₂O": 1}, "the_ligands'_movable_protons_are_on": {"carboxyl O": 2}, "free_energy_kJ_per_mol": 0}, {"form": "[WO₂(C₃H₃O₄)(C₃H₄O₄)(OH)]", "spin": "singlet", "shape": "octahedral", "donors": {"carboxyl O of C₃H₄O₄": 1, "carboxyl O of C₃H₃O₄": 2, "O": 2, "OH": 1}, "the_ligands'_movable_protons_are_on": {"carboxyl O": 3}, "free_energy_kJ_per_mol": 10}, {"form": "[WO₂(C₃H₃O₄)₂]", "spin": "singlet", "shape": "octahedral", "donors": {"carboxyl O of C₃H₃O₄": 4, "O": 2}, "the_ligands'_movable_protons_are_on": {"carboxyl O": 2}, "free_energy_kJ_per_mol": 18}]}, "its_clusters_with_outer_waters": [{"hydrogen_bonds_given_to_the_outer_waters": 3, "hydrogen_bonds_taken_from_them": 6, "ωB97M-V_charge_on_them_e": 0.14, "B3LYP-D4_bonds_to_the_centre_Å": {"carboxyl O of C₃H₃O₄": [1.959, 1.985, 2.205], "O": [1.732, 1.741], "H₂O": [2.247]}, "ωB97M-V_chemical_potential_less_that_with_no_outer_waters_kJ_per_mol": -45.4}], "the_first_cluster's_B3LYP-D4_atoms_Å": "W 0.000 0.000 0.000; O -0.481 1.680 0.884; C -1.175 2.769 0.566; O -2.216 2.742 -0.056; C -0.548 4.047 1.097; C 0.941 4.081 0.818; O 1.693 3.656 1.795; O 1.378 4.464 -0.271; H -1.037 4.905 0.624; H -0.723 4.071 2.183; O 0.567 1.440 -1.570; C 1.415 1.406 -2.482; O 1.513 2.363 -3.339; C 2.421 0.303 -2.617; C 1.985 -1.067 -2.146; O 1.160 -1.146 -1.131; O 2.441 -2.079 -2.663; H 3.273 0.597 -1.973; H 2.794 0.244 -3.644; O -1.488 -0.287 -0.838; O -0.078 -1.081 1.362; O 2.027 0.727 0.642; H 2.726 3.653 1.592; H 0.865 3.151 -3.106; H 2.665 0.055 1.051; H 2.012 1.502 1.227; O 0.256 -3.891 0.841; H 0.114 -2.946 1.052; H 0.415 -4.312 1.700; O 3.631 -0.931 1.819; H 3.014 -1.313 2.491; H 3.985 -1.697 1.293; O -2.104 1.258 -3.168; H -1.986 0.796 -2.314; H -1.689 2.123 -3.028; O 4.181 3.567 1.409; H 4.282 3.552 0.427; H 4.539 2.704 1.743; O 0.004 4.272 -2.637; H 0.395 4.478 -1.753; H 0.117 5.076 -3.169; O 5.225 1.236 2.362; H 5.400 1.275 3.314; H 4.673 0.426 2.231; O 1.643 -1.853 3.454; H 0.955 -1.567 2.817; H 1.496 -1.311 4.244; O 3.896 3.776 -1.306; H 3.849 2.937 -1.787; H 2.970 3.982 -1.053; O -0.184 -0.426 -4.334; H 0.299 0.055 -5.021; H -0.855 0.214 -4.006; O 2.430 -4.187 -0.823; H 1.645 -4.074 -0.232; H 2.324 -3.513 -1.531; O 4.586 -2.997 0.363; H 5.059 -3.648 0.904; H 3.821 -3.490 -0.030; O 2.627 -6.737 -1.865; H 3.567 -6.964 -1.813; H 2.569 -5.825 -1.492"}, {"species": "[WO₂(C₃H₃O₄)₂(OH)]⁻", "spin": "singlet", "coordination_number": 6, "shape": "distorted octahedral", "opposite_each_other": ["O and carboxyl O of C₃H₃O₄", "O and carboxyl O of C₃H₃O₄", "OH and carboxyl O of C₃H₃O₄"], "bonds_to_the_centre": [{"donor": "carboxyl O of C₃H₃O₄", "B3LYP-D4_lengths_Å": [2.031, 2.216, 2.327], "ωB97M-V_bond_orders": [0.52, 0.29, 0.21]}, {"donor": "O", "B3LYP-D4_lengths_Å": [1.737, 1.739], "ωB97M-V_bond_orders": [1.64, 1.66]}, {"donor": "OH", "B3LYP-D4_lengths_Å": [1.904], "ωB97M-V_bond_orders": [0.86]}], "ωB97M-V_charges_e": {"W": 2.04, "C₃H₃O₄, on average": -0.58, "OH": -0.43, "O, on average": -0.72}, "the_ligands'_movable_protons_are_on": {"carboxyl O": 2}, "most_positive_proton": {"on": "O", "ωB97M-V_charge_e": 0.443, "B3LYP-D4_bond_length_Å": 0.979}, "ωB97M-V_levels_eV": {"highest filled": -10.496, "lowest empty": 0.606}, "ωB97M-V_dipole_D": 10.07, "ωB97M-V_SMD_solvation_energy_kJ_per_mol": -289.2, "B3LYP-D4_zero_point_energy_kJ_per_mol": 400.7, "symmetry_number": 0.5, "searched": {"relaxations by the learned potential": 616, "constitutions ranked by DFT": 64, "forms that DFT began to relax": 18}, "other_forms": [{"form": "[WO(C₃H₂O₄)(C₃H₃O₄)(OH)₂]⁻", "spin": "singlet", "shape": "octahedral", "donors": {"carboxyl O of C₃H₂O₄": 2, "carboxyl O of C₃H₃O₄": 1, "O": 1, "OH": 2}, "the_ligands'_movable_protons_are_on": {"carboxyl O": 1}, "free_energy_above_it_with_no_outer_waters_kJ_per_mol": {"ωB97M-V": -3.2, "PBE0-D3(BJ)": -6.6, "r²SCAN-D4": -8.3, "LC-ωPBE-D3(BJ)": -6.2}}, {"form": "[WO₂(C₃H₂O₄)(C₃H₃O₄)]⁻", "spin": "singlet", "shape": "octahedral", "donors": {"carboxyl O of C₃H₂O₄": 2, "carboxyl O of C₃H₃O₄": 2, "O": 2}, "the_ligands'_movable_protons_are_on": {"carboxyl O": 1}, "free_energy_above_it_with_no_outer_waters_kJ_per_mol": {"ωB97M-V": -4.2, "PBE0-D3(BJ)": -0.4, "r²SCAN-D4": 2.0, "LC-ωPBE-D3(BJ)": -5.5}}], "B3LYP-D4_harmonic_wavenumbers_cm⁻¹": "24 30 41 57 71 95 99 124 130 144 157 163 187 212 240 264 285 286 309 327 346 409 433 435 473 484 511 587 640 650 670 675 679 681 750 772 880 903 908 938 955 961 965 968 989 1039 1188 1216 1221 1282 1296 1302 1336 1341 1361 1439 1458 1486 1589 1689 1700 1753 2995 3059 3072 3118 3166 3317 3669", "B3LYP-D4_atoms_Å": "W 0.000 0.000 0.000; O -6.772 0.883 1.113; C -5.749 0.934 0.448; O -5.766 1.402 -0.789; C -4.418 0.470 1.014; C -3.196 0.509 0.115; O -2.125 0.053 0.627; O -3.275 0.974 -1.049; H -4.202 1.085 1.904; H -4.547 -0.556 1.393; O 0.141 -0.122 2.022; C -0.232 0.494 3.107; O 0.009 0.045 4.222; C -1.020 1.789 2.969; C -0.675 2.639 1.786; O -0.320 2.199 0.692; O -0.806 3.928 1.995; H -0.949 2.371 3.895; H -2.080 1.502 2.840; O -0.677 0.713 -1.631; O -0.067 -1.715 -0.267; O 1.669 0.409 -0.264; H -4.828 1.347 -1.158; H -0.605 4.429 1.178; H -1.659 0.844 -1.656", "forms_compared_with_outer_waters": {"about": "Each is from its own search, and as DFT left it. Their free energies are by ωB97M-V and the learned potential's vibrations, and are unsure by about 10 kJ/mol. ", "forms": [{"form": "[WO₂(C₃H₃O₄)₂(OH)]⁻", "spin": "singlet", "shape": "octahedral", "donors": {"carboxyl O of C₃H₃O₄": 3, "OH": 1, "O": 2}, "the_ligands'_movable_protons_are_on": {"carboxyl O": 2}, "free_energy_kJ_per_mol": 0}, {"form": "[WO(C₃H₂O₄)(C₃H₃O₄)(OH)₂]⁻", "spin": "singlet", "shape": "octahedral", "donors": {"carboxyl O of C₃H₂O₄": 2, "carboxyl O of C₃H₃O₄": 1, "O": 1, "OH": 2}, "the_ligands'_movable_protons_are_on": {"carboxyl O": 1}, "free_energy_kJ_per_mol": 2}]}, "its_clusters_with_outer_waters": [{"hydrogen_bonds_given_to_the_outer_waters": 1, "hydrogen_bonds_taken_from_them": 7, "ωB97M-V_charge_on_them_e": -0.17, "B3LYP-D4_bonds_to_the_centre_Å": {"carboxyl O of C₃H₃O₄": [2.043, 2.201, 2.246], "O": [1.733, 1.742], "OH": [1.921]}, "ωB97M-V_chemical_potential_less_that_with_no_outer_waters_kJ_per_mol": -7.7}], "the_first_cluster's_B3LYP-D4_atoms_Å": "W 0.000 0.000 0.000; O -6.421 0.590 1.766; C -5.499 0.955 1.043; O -5.708 1.231 -0.227; C -4.098 1.134 1.581; C -2.977 1.027 0.563; O -1.867 0.596 1.003; O -3.181 1.380 -0.626; H -4.051 2.158 1.998; H -3.935 0.440 2.412; O 0.254 -0.787 1.868; C 0.373 -0.427 3.101; O 0.514 -1.266 3.998; C 0.285 1.039 3.475; C 0.634 2.046 2.418; O 0.568 1.810 1.203; O 0.977 3.215 2.854; H 0.870 1.226 4.384; H -0.773 1.226 3.739; O -0.547 1.302 -1.302; O -0.717 -1.445 -0.633; O 1.676 -0.095 -0.465; H -4.816 1.422 -0.656; H 1.149 3.898 2.062; H -1.527 1.442 -1.312; O 1.405 4.839 0.992; H 0.836 5.620 1.075; H 1.172 4.425 0.113; O -4.067 -2.095 0.021; H -3.603 -2.055 0.887; H -4.959 -2.426 0.249; O 3.028 3.373 4.847; H 2.233 3.409 4.282; H 2.686 3.320 5.753; O -0.993 -3.595 3.605; H -0.375 -2.847 3.761; H -1.119 -4.001 4.477; O 2.660 -0.899 5.708; H 2.425 -0.414 6.513; H 1.812 -1.022 5.227; O -5.750 -1.846 3.285; H -6.071 -2.379 2.523; H -5.933 -0.931 2.999; O 0.884 3.681 -1.378; H 0.347 2.854 -1.346; H 0.438 4.249 -2.025; O -3.018 -1.937 2.611; H -2.439 -2.613 3.025; H -3.909 -2.010 3.017; O -8.425 -0.938 0.582; H -8.583 -0.648 -0.329; H -7.800 -0.276 0.955; O -6.627 -2.979 0.876; H -7.350 -2.330 0.685; H -7.006 -3.858 0.728; O 3.904 0.873 3.923; H 3.632 1.750 4.274; H 3.483 0.226 4.533; O 3.834 0.996 1.147; H 3.039 0.619 0.726; H 3.724 0.875 2.117"}], "notes_on_the_results": {"doubts": ["[WO₂(C₃H₃O₄)₂(H₂O)]: Other clusters with outer waters were dropped as DFT relaxed them (in 1 attempt, a hydroxide or hydronium ion split off), so any that lasted may be untypical."]}, "run_times": ["a search by a learned potential (OrbMol-v2, with a cheap continuum), with single points and forces by B3LYP-D4 in C-PCM water in PySCF, 2 runs (31 to 32 atoms): 1,367 to 1,419 s each on 16 vCPUs (AMD EPYC).", "relaxation of the likeliest forms by B3LYP-D4 in C-PCM water, in PySCF, 4 runs (25 to 29 atoms): 139 to 1,213 s each on 16 vCPUs (AMD EPYC, Intel Xeon).", "a search by a learned potential (OrbMol-v2, with a cheap continuum), with single points by B3LYP-D4 in C-PCM water in PySCF (3 atoms): 18 s on 8 vCPUs (AMD EPYC).", "relaxation of the likeliest forms by B3LYP-D4 in C-PCM water, in PySCF (3 atoms): 17 s on 4 vCPUs (AMD EPYC).", "vibrations by B3LYP-D4 in C-PCM water, in PySCF (3 atoms): 5 s on 4 vCPUs (AMD EPYC).", "def2-TZVPD single points in PySCF, in four functionals in SMD water, and in ωB97M-V also in C-PCM and a vacuum (3 atoms): 11 s on 4 vCPUs (AMD EPYC).", "def2-TZVPD single points in PySCF, in four functionals in SMD water, and in ωB97M-V also in C-PCM and a vacuum, 13 runs (22 to 29 atoms): 766 to 1,562 s each on 8 vCPUs (AMD EPYC).", "vibrations by B3LYP-D4 in C-PCM water, in PySCF, 7 runs (22 to 26 atoms): 861 to 2,096 s each on 16 vCPUs (AMD EPYC, Intel Xeon).", "a search for forms with more bound waters by a learned potential (OrbMol-v2, with a cheap continuum), with single points by B3LYP-D4 in C-PCM water in PySCF, 2 runs (28 to 29 atoms): 117 to 146 s each on 8 vCPUs (AMD EPYC).", "a search of outer waters by a learned potential (OrbMol-v2, with a cheap continuum), 5 runs (59 to 62 atoms): 958 to 1,957 s each on 32 vCPUs (AMD EPYC, Intel Xeon).", "relaxation with outer waters by B3LYP-D4 in C-PCM water, in PySCF, 10 runs (59 to 62 atoms): 1,258 to 4,700 s each on 32 vCPUs (AMD EPYC, Intel Xeon).", "a search of outer waters by a learned potential (OrbMol-v2, with a cheap continuum), with a closed-shell stand-in for the centre, 5 runs (59 to 62 atoms): 1,064 to 2,228 s each on 32 vCPUs (AMD EPYC, Intel Xeon).", "def2-TZVPD single points in PySCF, in three functionals in SMD water, 3 runs (59 to 61 atoms): 1,702 to 1,957 s each on 32 vCPUs (AMD EPYC, Intel Xeon).", "def2-TZVPD single points in PySCF, in three functionals in SMD water, 2 runs (62 atoms): 992 to 1,201 s each on 60 vCPUs (Intel Xeon).", "vibrations with outer waters by B3LYP-D4 in C-PCM water, in PySCF, 16 runs (59 to 62 atoms): 2,570 to 6,333 s each on 32 vCPUs (AMD EPYC, Intel Xeon).", "a search by a learned potential (OrbMol-v2, with a cheap continuum and a closed-shell stand-in for the centre), with single points and forces by B3LYP-D4 in C-PCM water in PySCF (31 atoms): 1,627 s on 16 vCPUs (AMD EPYC)."]}